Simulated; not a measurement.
{"formula": "HfTi2Sn", "space_group": "Cmcm", "property": "Mössbauer parameters", "of": {"nucleus": "119Sn"}, "method": {"name": "r²SCAN", "program": "dft", "known_error": "In our tests its isomer shifts missed 27 measured ones by 0.12 mm/s on average, and its splittings were typically a quarter off, and too large for tin(II)."}, "notes": ["The parameters are for atoms at rest. Velocities are for the γ ray of 23.87 keV. The splitting has the sign of eQVzz, for the excited level's tabulated quadrupole moment Q of −132 mb (Stone, IAEA, INDC(NDS)-0833, 2021).", "The hyperfine field rests on the calculated magnetic order, leaves out its orbital and dipolar parts, and isn't given as a value. At Sb in Pd₂MnSb it was 15% too large (Phys. Rev. C 13, OSTI 7362589).", "The isomer shift is against CaSnO₃ or SnO₂, from the density at the nucleus by a straight line that is fitted to the measured shifts of 27 sites. How well it ranks similar crystals hasn't been tested.", "Spin–orbit coupling is left out, which can move the gradients at and beside Hf and Sn. In our tests it moved some heavy elements' by next to nothing, and Bi's in Bi₂Se₃ by over half.", "The gradients are those of the magnetic state, whose order, uneven filling of the orbitals or slight distortion can give a site a gradient or an asymmetry that the structure's symmetry forbids.", "Where the asymmetry is near 1, the signs and Vzz's axis say little."], "caution": "The crystal's structure or ground state is in some doubt; see the notes after the results.", "structure": {"cell": {"a": 6.445, "b": 9.85, "c": 4.841}, "sites": [["Hf", "4c", 0, 0.1257, 0.25], ["Ti", "8g", 0.2215, 0.4059, 0.25], ["Sn", "4c", 0, 0.6715, 0.25]], "relaxed_in": "r²SCAN", "starting_structure": "a calculated one, made by putting other elements into a structure from the Materials Project or the Crystallography Open Database and relaxing it with the learned potential PET-OMat"}, "values": {"sites": {"Sn": {"isomer_shift_mm_per_s": 1.49, "quadrupole_splitting_mm_per_s": -0.37, "Vzz_1e21_V_per_m2": 3.96, "asymmetry": 0.88, "Vzz_axis": "along a (towards a neighbouring Hf)", "contact_hyperfine_field_T": null}}}, "ground_state": {"method": "r²SCAN", "program": "dft", "energy_above_hull_meV_per_atom": 0, "magnetic_order": "antiferromagnetic"}, "notes_on_the_results": {"notes": ["At Sn the calculation gives a contact hyperfine field of zero.", "By Löwdin's projections, Sn's valence shell holds 1.34 s and 3.34 p electrons, of which the p orbital along the axis of Vzz holds 1.09 electrons, and the two across it 1.13 each on average. These counts move charge from anions to cations, so they compare only between sites with like neighbours, and to about 0.03 electron. In our tests an imbalance of under 0.2 electron followed the gradient poorly. In a few test crystals an s electron was worth about +3.6 mm/s of shift, and a p electron −0.4.", "The remaining notes are on the crystal's structure and ground state.", "Only some starts reach its moments, and DFT often gives such a metal moments that the real one lacks, so this one's may not be real."]}, "run_times": {"this_property": ["r²SCAN single point with electric field gradients, 2 runs (16 atoms, spin-polarised): 52 s (288 k-points) and 78 s (630 k-points) on 16 vCPUs (AMD EPYC).", "r²SCAN single point (16 atoms, 288 k-points, spin-polarised): 50 s on 16 vCPUs (AMD EPYC).", "Together these used 48 vCPU-minutes."]}}